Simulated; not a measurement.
{"material": "amorphous Si₉₁O₉ at 2.122 g/cm³", "nominal_atomic_percent": {"O": 9.0, "Si": 91.0}, "how_its_cells_were_made": "Learned potentials (NEPs) cooled 6 melts of about 100 atoms (starting temperature 2300 to 2700 K) at 4.1 to 19 K/ps, at the stated density. Of several coolings of each, the amorphous one of lowest energy was annealed by the learned potential PET-MAD. The amorphous ones were 4 from NEP89 and 2 from the NEP fitted to PBEsol. VASP, in r²SCAN+rVV10 without spin, then relaxed each glass's atoms at 0 K. Springs hindered gas molecules from forming while it was hot. The density is an input. So fast a quench leaves far more dangling bonds than a real film has, and the composition may really crystallise or unmix.", "cells": 6, "density": {"method": "It's an input.", "g_per_cm3": 2.12}, "pressure": {"method": "The static pressure at that density, in r²SCAN+rVV10 by our DFT code.", "known_error": "It was within 1.5 GPa of VASP's in 19 films. It depends on the quench, and isn't a prediction of a deposited film's stress.", "gpa": -2.8}, "thermal_conductivity": {"method": "Calculated by the harmonic theory of Allen and Feldman, in r²SCAN+rVV10 without spin, by our plane-wave PAW DFT code. That relaxed each cell's atoms again at its volume, to 0.003 eV/Å, and found its force constants by perturbation theory, at 500 eV and the k-point (¼, ¼, ¼). They were interpolated to 4×4×4 wavevectors. The long-ranged forces of the Born charges are left out in every cell, where the filled and empty levels at that k-point, which may be a defect's, lie within 0.5 eV, and the levels there are smeared by 0.05 eV. A mode's diffusivity sums its couplings to the others by the heat flux, and we gave that sum's delta function a Gaussian's standard deviation of 1 to 1.1 meV, which is four spacings of the lower half of the modes. The modes have Bose–Einstein statistics, and the structure is frozen at every temperature. Anharmonicity, the long free paths of sound waves, any electrons' heat and a film's interfaces are left out.", "known_error": "It failed its check, and can read far too low. For 17 films of silicon nitride, silicon and carbon at room temperature, it gave a median 0.7 of the measured value, and 0.4 to 1.0 for eight in ten. It told them apart no better than one constant does. Hydrogenated silicon came out at a third of the measured value, and a bulk diamond-like carbon at under a tenth. Three carbon films read 0.8 to 1.5 at room temperature, and 0.4 to 0.9 at 100 K.", "numerical_tests": "In tests on ten networks' cells, more k-points moved the value at 300 K by 1% or less, and the Born charges' forces by up to 3%. Twice the atoms raised silicon's by 11%. VASP's force constants, with our own sum, agreed within about 1% in one cell.", "cautions": ["Some of these results are doubtful; see the notes after them."], "at_300_k_w_per_m_k": 0.677, "its_standard_error_over_the_cells": 0.02, "by_cell_at_300_k_w_per_m_k": {"1": 0.722, "2": 0.634, "3": 0.728, "4": 0.655, "5": 0.681, "6": 0.642}, "thermal_diffusivity_at_300_k_mm2_per_s": 0.432, "by_temperature_w_per_m_k": {"100 K": 0.415, "150 K": 0.542, "200 K": 0.612, "250 K": 0.652, "300 K": 0.677, "400 K": 0.704, "500 K": 0.718, "600 K": 0.725}, "notes_on_the_results": {"cautions": ["In cell 1, halving or doubling the Gaussian changes the value at 300 K by 10%.", "In every cell, halving or doubling the Gaussian changes the value at 100 K by 11 to 16%."]}}, "minimum_thermal_conductivity": {"method": "Cahill and Pohl's formula, for comparison, with the speeds of sound from Voigt's averages of VASP's r²SCAN+rVV10 elastic constants. For those a learned potential proposed how the ions follow a strain.", "known_error": "For 17 films, the value at 300 K was a median 0.75 of the measured one, and 0.55 to 1.5 for eight in ten. It told them apart no better than one constant does.", "longitudinal_and_transverse_speeds_km_per_s": [7.1, 4.33], "at_300_k_w_per_m_k": 0.97, "at_high_temperature_w_per_m_k": 1.1}, "thermodynamics": {"method": "Our harmonic sums over the same r²SCAN+rVV10 modes of our DFT code, at constant volume.", "known_error": "They weren't checked against measurements. They leave out anharmonicity, expansion, the glass transition and the configurational entropy.", "heat_capacity_j_per_g_k": {"100 K": 0.309, "150 K": 0.48, "200 K": 0.601, "250 K": 0.683, "300 K": 0.739, "400 K": 0.807, "500 K": 0.844, "600 K": 0.866}, "vibrational_entropy_at_300_k_j_per_k_and_mole_of_atoms": 20.7, "zero_point_energy_mev_per_atom": 61.1}, "vibrations": {"method": "Our sums over the same harmonic r²SCAN+rVV10 modes and Allen–Feldman diffusivities of our DFT code, with the cells pooled. A participation ratio is 1 where all atoms share a mode's energy equally.", "known_error": "They weren't checked against measurements. In four cells of various glasses, VASP's wavenumbers agreed within about 5 cm⁻¹ (root mean square). So small a cell describes the lowest band poorly, and overstates a localised mode's participation ratio.", "columns": ["per cent of the modes", "their mean diffusivity in mm²/s", "per cent of the conductivity at 300 K", "their mean participation ratio at Γ"], "by_wavenumber_per_cm": {"0 to 100": [5.3, 1.291, 19.6, 0.4], "100 to 200": [27.0, 0.575, 43.1, 0.55], "200 to 300": [13.8, 0.57, 20.3, 0.46], "300 to 400": [20.0, 0.264, 12.2, 0.44], "400 to 500": [23.9, 0.095, 4.6, 0.3], "500 to 600": [4.5, 0.023, 0.2, 0.09], "600 to 700": [1.2, 0.005, 0.0, 0.05], "700 to 800": [1.2, 0.005, 0.0, 0.06], "800 to 900": [0.3, 0.0, 0.0, 0.03], "900 to 1000": [1.2, 0.007, 0.0, 0.04], "1000 to 1100": [1.2, 0.004, 0.0, 0.05], "1100 to 1200": [0.3, 0.0, 0.0, 0.04]}}, "run_times": ["r²SCAN+rVV10 relaxation, perturbation theory and Allen–Feldman sums in our DFT code, 6 runs (100 atoms): 1,535 to 2,173 s each on 16 vCPUs (AMD EPYC)."]}